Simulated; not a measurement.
{"material": "P6₃/mmc VP(10-10) on I4₁md NbP(101)", "family": "joints between two conductors", "design": {"substrate": "NbP", "film": "VP", "fit": 1}, "method": "One abrupt interface between two stoichiometric slabs in vacuum, at 0 K, with the film strained to the substrate. Indices are on the axes of each space group's standard setting. Each crystal was relaxed beforehand in r²SCAN+rVV10 in VASP. The learned potential PET-MAD ranked its faces and endings, and with D3 chose the arrangement, and but for magnetic metals and some other magnets set the film's thinning and inner displacements and each slab's far face, which DFT holds as they are. r²SCAN+rVV10 in our DFT code (PAW, 480 eV, dipole correction) relaxed up to 6 Å on each side of the interface, and the same atoms of each slab alone, for up to three pairs of endings. The values are those of the pair with the highest work of separation less the cost of its two cuts, which is the potential's less what the bare slabs gain in DFT.", "check_against_measurements": {"summary": "The works were compared with published values for 30 pairs. The 6 pairs of solid elements, whose values rest on estimated surface energies, were 0.27 J/m² off (root mean square), but the 24 of a metal on a carbide, nitride or boride, mostly measured as liquid drops and then raised by 28% (the median by which the solid metals' calculated surface energies exceed their liquids' measured surface tensions), were 1.3 J/m² too high on average, and their differences hardly beat predicting none (1.15 against 1.26 J/m²). The work functions of 41 faces, nearly all of elements, were 0.31 eV off, and 0.11 eV too low on average. Works between other compounds, and the distance, are unchecked. About a fifth of the library was added after this comparison: most of its magnets, ordered alloys and semimetals, every crystal of over 24 atoms, and those with Pr, Nd or a noble gas.", "properties": {"work of separation": {"bar": "missed, with an error in a change of 1.18 J/m², against a bar of 0.45 and 1.44 for predicting no change", "least_change_taken_as_resolved": "1.45 J/m²"}, "contact potential": {"bar": "missed, with an error in a change of 0.41 eV, against a bar of 0.30 and 0.82 for predicting no change", "least_change_taken_as_resolved": "0.45 eV"}}}, "warnings": ["Nothing tests how far the two crystals would react in time, or whether this interface could be grown. Other faces, endings or oxygen contents can give very different values."], "caution": "Some of these results are doubtful; see the notes after them.", "substrate": {"formula": "NbP", "space_group": "I4_1md", "lattice_lengths_A": [3.334, 3.334, 11.399], "face": "(101)", "cells_in_the_ending": 1, "outer_planes_before_relaxing": "P, Nb at 0.5 Å, Nb at 1.3 Å, P at 2.4 Å", "on_the_relaxed_bare_face": "each element's outermost atom lies at a depth of 0.0 Å for P and 0.5 Å for Nb", "bare_work_function_eV": 4.5}, "film": {"formula": "VP", "space_group": "P6_3/mmc", "lattice_lengths_A": [3.137, 3.137, 6.195], "face": "(10-10)", "cells_in_the_ending": 1, "outer_planes_before_relaxing": "P, V₂ at 0.9 Å, P at 1.8 Å, P at 2.7 Å", "on_the_relaxed_bare_face": "each element's outermost atom lies at a depth of 0.0 Å for P and 1.0 Å for V", "note": "The lattice lengths are the unstrained crystal's, and the bare levels the strained film's.", "bare_work_function_eV": 4.87}, "fit": "4 cells of VP(10-10) on 4 of NbP(101), with [1-210] along [1-1-1], in 79.2 Å² and 144 atoms; the film is strained by +4.4% and −2.4% in the plane and −1.4% along its normal", "values": {"work_of_separation_J_per_m2": 2.55, "shortest_distance_across_A": 2.3, "contact_potential_eV": 0.37}, "standard_errors": {}, "definitions": {"work_of_separation_J_per_m2": "The energy to part the interface into two relaxed slabs, with the film still strained.", "shortest_distance_across_A": "The shortest distance between an atom of the substrate and one of the film.", "contact_potential_eV": "The film's work function less the substrate's, on the bare faces that join."}, "search": ["the learned potential PET-MAD, with D3's dispersion, relaxed 32 placings of 2 pairs of endings, and has a work of separation of 2.85 J/m² for this one", "NbP ends, before relaxing and in one cell of its face, in P, Nb at 0.5 Å, Nb at 1.3 Å, P at 2.4 Å", "VP ends, before relaxing and in one cell of its face, in P, V₂ at 0.9 Å, P at 1.8 Å, P at 2.7 Å"], "other_endings": ["in the same DFT with NbP ending in P, P at 0.8 Å, Nb at 1.3 Å, Nb at 2.1 Å, which ranks 0.53 J/m² behind: contact potential −0.63 eV and work of separation 2.19 J/m², with a bare work function of 5.49 eV for NbP and P–P nearest across (its joined cell's furthest atom, of P, moved 0.39 Å)"], "bonding": "shortest distance across 2.30 Å (P–P, the film's atom first); contacts within 1.17 times their covalent radii and 0.7 Å of both atoms' shortest: P–P 2.5 per nm² at 2.30–2.38 Å, P–Nb 7.6 per nm² at 2.33–2.64 Å, V–P 7.6 per nm² at 2.34–2.59 Å, V–Nb 3.8 per nm² at 2.87–3.15 Å", "structure": {"cell_A": [[1.667, 5.938, 0.0], [-11.67, 5.938, 0.0], [0.0, 0.0, 40.32]], "symbols": "P Nb Nb P P Nb Nb P P Nb Nb P P Nb Nb P P Nb Nb P P Nb Nb P P Nb Nb P P Nb Nb P P Nb Nb P P Nb Nb P P Nb Nb P P Nb Nb P P Nb Nb P P Nb Nb P P Nb Nb P P Nb Nb P P V V P P V V P P V V P P V V P P V V P P V V P P V V P P V V P P V V P P V V P P V V P P V V P P V V P P V V P P V V P P V V P P V V P P V V P P V V P P V V P", "substrate_atoms": 64, "positions_from_the_learned_potential_A": [[-6.68, 7.71, 7.39], [-10.0, 5.63, 8.6], [-8.34, 8.24, 9.24], [-6.67, 10.11, 9.74], [-6.67, 6.92, 10.63], [-8.33, 10.54, 11.66], [-8.33, 7.35, 12.47], [-6.67, 9.17, 12.99], [-6.67, 5.97, 13.79], [-8.32, 9.61, 14.87], [-8.31, 6.39, 15.68], [-6.66, 8.25, 16.23], [-8.34, 10.97, 17.05], [-8.31, 8.7, 18.05], [-8.15, 5.59, 18.76], [-6.56, 7.43, 19.46], [-3.35, 7.71, 7.39], [-6.67, 5.63, 8.6], [-5.0, 8.24, 9.24], [-5.0, 4.17, 9.74], [-3.34, 6.92, 10.63], [-6.67, 4.6, 11.66], [-5.0, 7.35, 12.47], [-5.0, 3.23, 12.99], [-3.33, 5.97, 13.79], [-6.67, 3.66, 14.86], [-5.01, 6.4, 15.66], [-3.35, 8.21, 16.17], [-6.6, 5.01, 16.97], [-4.96, 8.7, 18.06], [-5.07, 5.28, 18.95], [-3.42, 7.16, 19.31], [-10.01, 7.71, 7.39], [0.0, 5.63, 8.6], [-0.0, 2.3, 9.24], [-10.0, 10.11, 9.74], [-10.0, 6.92, 10.63], [0.0, 4.6, 11.66], [0.0, 1.41, 12.47], [-10.0, 9.17, 12.99], [-10.0, 5.97, 13.79], [0.01, 3.66, 14.85], [0.01, 0.46, 15.65], [-9.96, 8.23, 16.16], [0.05, 5.02, 16.97], [-0.0, 2.72, 17.9], [-10.05, 11.26, 19.0], [-10.04, 7.13, 18.98], [-1.68, 1.77, 7.39], [-3.33, 5.63, 8.6], [-3.33, 2.3, 9.24], [-1.67, 4.17, 9.74], [-1.67, 0.98, 10.63], [-3.33, 4.6, 11.66], [-1.67, 7.35, 12.47], [-1.67, 3.23, 12.99], [0.0, 5.97, 13.79], [-3.36, 3.66, 14.85], [-1.69, 6.37, 15.66], [-1.71, 2.28, 16.11], [-3.43, 4.99, 17.0], [-3.39, 2.68, 18.01], [-1.7, 5.38, 18.72], [-1.63, 1.25, 19.08], [-5.57, 4.36, 32.93], [-6.59, 6.18, 31.86], [-3.71, 5.5, 31.86], [-2.44, 3.62, 31.24], [-5.15, 5.84, 30.13], [-7.16, 4.73, 29.32], [-3.98, 3.98, 29.32], [-2.86, 2.13, 28.43], [-5.57, 4.36, 27.56], [-6.71, 6.21, 26.66], [-3.59, 5.47, 26.66], [-2.44, 3.62, 25.76], [-5.14, 5.84, 24.88], [-7.12, 4.73, 23.98], [-4.02, 3.99, 23.97], [-2.86, 2.16, 23.07], [-5.55, 4.4, 22.08], [-6.74, 6.21, 21.43], [-3.52, 5.56, 21.34], [-2.51, 3.64, 20.28], [-4.73, 7.33, 32.93], [-5.75, 9.15, 31.86], [-4.55, 2.53, 31.86], [-1.61, 6.58, 31.24], [-4.32, 8.81, 30.13], [-6.33, 7.7, 29.32], [-3.14, 6.95, 29.32], [-2.03, 5.1, 28.43], [-4.74, 7.33, 27.56], [-5.88, 9.18, 26.66], [-4.42, 2.5, 26.66], [-1.61, 6.58, 25.76], [-4.31, 8.82, 24.87], [-6.28, 7.69, 23.99], [-3.17, 6.96, 23.98], [-2.03, 5.09, 23.11], [-4.74, 7.37, 22.19], [-5.8, 9.18, 21.18], [-4.41, 2.56, 21.21], [-1.47, 6.59, 20.84], [1.52, 5.84, 32.93], [-1.17, 1.73, 31.86], [-9.97, 6.98, 31.86], [-8.69, 5.1, 31.24], [0.27, 1.39, 30.13], [-0.07, 6.22, 29.32], [-10.23, 5.46, 29.32], [-7.44, 9.55, 28.43], [1.52, 5.84, 27.56], [-1.3, 1.76, 26.66], [-9.84, 6.96, 26.66], [-8.69, 5.1, 25.76], [0.26, 1.37, 24.89], [-0.05, 6.22, 24.01], [-10.25, 5.45, 24.03], [-7.39, 9.5, 23.07], [1.51, 5.82, 22.22], [-1.21, 1.8, 21.39], [-9.94, 6.92, 21.38], [-8.8, 5.0, 20.92], [0.68, 2.87, 32.93], [-0.34, 4.7, 31.86], [-9.13, 9.95, 31.86], [-7.86, 8.07, 31.24], [1.1, 4.36, 30.13], [-0.91, 3.25, 29.32], [-9.4, 8.43, 29.32], [-8.28, 6.58, 28.43], [0.68, 2.87, 27.56], [-0.46, 4.73, 26.66], [-9.01, 9.92, 26.66], [-7.86, 8.07, 25.76], [1.1, 4.37, 24.9], [-0.9, 3.25, 24.05], [-9.4, 8.44, 24.04], [-8.29, 6.61, 23.08], [0.67, 2.83, 22.43], [-0.45, 4.62, 21.41], [-9.07, 9.88, 21.53], [-10.64, 9.0, 20.13]], "relaxed_positions_A": [[-6.68, 7.71, 7.39], [-10.0, 5.63, 8.6], [-8.34, 8.24, 9.24], [-6.67, 10.11, 9.74], [-6.67, 6.92, 10.63], [-8.33, 10.54, 11.66], [-8.33, 7.35, 12.47], [-6.67, 9.17, 12.99], [-6.67, 5.97, 13.79], [-8.32, 9.62, 14.88], [-8.32, 6.41, 15.68], [-6.66, 8.25, 16.23], [-8.31, 10.97, 17.05], [-8.33, 8.7, 18.07], [-8.17, 5.61, 18.78], [-6.55, 7.45, 19.5], [-3.35, 7.71, 7.39], [-6.67, 5.63, 8.6], [-5.0, 8.24, 9.24], [-5.0, 4.17, 9.74], [-3.34, 6.92, 10.63], [-6.67, 4.6, 11.66], [-5.0, 7.35, 12.47], [-5.0, 3.23, 12.99], [-3.33, 5.97, 13.79], [-6.67, 3.66, 14.86], [-5.01, 6.41, 15.66], [-3.35, 8.21, 16.18], [-6.6, 5.02, 16.99], [-4.96, 8.68, 18.08], [-5.05, 5.32, 18.95], [-3.41, 7.21, 19.36], [-10.01, 7.71, 7.39], [0.0, 5.63, 8.6], [0.0, 2.3, 9.24], [-10.0, 10.11, 9.74], [-10.0, 6.92, 10.63], [0.0, 4.6, 11.66], [0.0, 1.41, 12.47], [-10.0, 9.17, 12.99], [-10.0, 5.97, 13.79], [0.0, 3.67, 14.85], [0.01, 0.46, 15.66], [-9.98, 8.24, 16.16], [0.02, 5.02, 16.98], [-0.01, 2.7, 17.94], [-10.04, 11.26, 18.95], [-10.06, 7.13, 19.04], [-1.68, 1.77, 7.39], [-3.33, 5.63, 8.6], [-3.33, 2.3, 9.24], [-1.67, 4.17, 9.74], [-1.67, 0.98, 10.63], [-3.33, 4.6, 11.66], [-1.67, 7.35, 12.47], [-1.67, 3.23, 12.99], [0.0, 5.97, 13.79], [-3.35, 3.66, 14.86], [-1.68, 6.38, 15.67], [-1.7, 2.28, 16.14], [-3.42, 5.01, 17.01], [-3.37, 2.69, 18.04], [-1.71, 5.39, 18.76], [-1.62, 1.24, 19.16], [-5.56, 4.36, 33.02], [-6.58, 6.18, 31.95], [-3.71, 5.5, 31.95], [-2.44, 3.62, 31.33], [-5.15, 5.84, 30.22], [-7.15, 4.73, 29.41], [-3.97, 3.98, 29.41], [-2.85, 2.13, 28.52], [-5.56, 4.36, 27.65], [-6.71, 6.22, 26.75], [-3.58, 5.47, 26.75], [-2.44, 3.62, 25.85], [-5.14, 5.84, 24.97], [-7.12, 4.72, 24.06], [-4.02, 4.0, 24.05], [-2.86, 2.16, 23.18], [-5.55, 4.38, 22.14], [-6.72, 6.21, 21.47], [-3.53, 5.58, 21.38], [-2.49, 3.65, 20.33], [-4.73, 7.33, 33.02], [-5.75, 9.15, 31.95], [-4.54, 2.53, 31.95], [-1.6, 6.58, 31.33], [-4.31, 8.81, 30.22], [-6.32, 7.7, 29.41], [-3.14, 6.95, 29.41], [-2.02, 5.1, 28.52], [-4.73, 7.33, 27.65], [-5.88, 9.18, 26.75], [-4.42, 2.5, 26.75], [-1.6, 6.59, 25.85], [-4.31, 8.82, 24.95], [-6.27, 7.69, 24.04], [-3.16, 6.97, 24.05], [-2.04, 5.09, 23.18], [-4.74, 7.36, 22.26], [-5.81, 9.17, 21.28], [-4.36, 2.57, 21.27], [-1.47, 6.56, 20.89], [1.52, 5.84, 33.02], [-1.16, 1.73, 31.95], [-9.96, 6.98, 31.95], [-8.69, 5.1, 31.33], [0.27, 1.39, 30.22], [-0.07, 6.22, 29.41], [-10.22, 5.47, 29.41], [-7.44, 9.55, 28.52], [1.52, 5.84, 27.65], [-1.29, 1.76, 26.75], [-9.84, 6.96, 26.75], [-8.69, 5.1, 25.85], [0.27, 1.38, 24.98], [-0.05, 6.22, 24.09], [-10.25, 5.46, 24.1], [-7.4, 9.51, 23.18], [1.53, 5.84, 22.28], [-1.27, 1.82, 21.48], [-9.92, 6.93, 21.41], [-8.78, 4.99, 20.95], [0.69, 2.87, 33.02], [-0.33, 4.7, 31.95], [-9.13, 9.95, 31.95], [-7.85, 8.07, 31.33], [1.11, 4.36, 30.22], [-0.9, 3.25, 29.41], [-9.39, 8.43, 29.41], [-8.27, 6.58, 28.52], [0.69, 2.88, 27.65], [-0.46, 4.73, 26.75], [-9.0, 9.93, 26.75], [-7.86, 8.07, 25.85], [1.11, 4.37, 24.99], [-0.89, 3.26, 24.11], [-9.4, 8.44, 24.09], [-8.27, 6.6, 23.16], [0.66, 2.81, 22.46], [-0.41, 4.63, 21.48], [-9.05, 9.89, 21.61], [-10.59, 9.08, 20.13]], "largest_force_eV_per_A": 0.056}, "notes_on_the_results": {"warnings": ["The joined cell has rearranged, moving an atom of P in VP by 2.9 Å, and another search could end elsewhere."]}, "run_times": ["structure search with the learned potential PET-MAD and D3 (144 atoms): 318 s on 16 vCPUs (AMD EPYC).", "r²SCAN+rVV10 relaxation of a slab in our DFT code, 5 runs (64 to 144 atoms): 76 to 415 s each on 16 vCPUs (AMD EPYC, Intel Xeon).", "r²SCAN+rVV10 single point of a slab in our DFT code, 2 runs (144 atoms): 144 to 189 s each on 60 vCPUs (AMD EPYC).", "r²SCAN+rVV10 single point of a slab in our DFT code, 3 runs (64 to 80 atoms): 65 to 83 s each on 16 vCPUs (AMD EPYC, Intel Xeon)."]}